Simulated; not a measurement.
{"formula": "Rb2(HF)(BF4)F", "space_group": "Cm", "property": "band gap", "method": {"name": "HSE06, without phonons or spin–orbit coupling, but for the values that name the coupling", "program": "dft"}, "notes": ["Coordinates of k are in the reciprocal axes of the conventional cell."], "values": {"band_gap_eV": 8.95, "gap_type": "direct", "valence_top_at": "Γ", "conduction_bottom_at": "Γ", "least_direct_gap_eV": 8.95, "band_gap_with_spin_orbit_eV": 8.94}, "structure": {"cell": {"a": 8.051, "b": 8.014, "c": 5.778, "beta": 124.82}, "sites": [["Rb", "4b", 0, 0.2377, 0], ["B", "2a", 0.4672, 0, 0.4717], ["H", "2a", 0.8924, 0, 0.4081], ["F", "2a", 0.3411, 0, 0.1723], ["F", "2a", 0.3412, 0, 0.567], ["F", "2a", 0.7998, 0, 0.1494], ["F", "2a", 0.9678, 0, 0.6304], ["F", "4b", 0.0847, 0.3558, 0.5615]], "relaxed_in": "r²SCAN", "starting_structure": "a calculated one from the Alexandria database"}, "ground_state": {"method": "r²SCAN", "program": "dft", "energy_above_hull_meV_per_atom": 30, "band_gap_eV": 7.62, "magnetic_order": "none"}, "notes_on_the_results": {"notes": ["The valence bands are as high at the zone-boundary point k = (0, 0, 0.5), to within 0.01 eV.", "The gap with spin–orbit coupling is HSE06's, less the 0.01 eV that the coupling takes from the gap in r²SCAN on this structure."], "on_the_method": {"known_error": "In our tests on 19 halides to which it gave over 6 eV, HSE06 was 2 eV narrower than the measured gap on average."}}, "run_times": {"this_property": ["HSE06 single point with band energies (10 atoms, 36 k-points, bands at 4 k-points): 15 s on 16 vCPUs (Intel Xeon).", "r²SCAN+SOC single point with band energies (10 atoms, 60 k-points, with a search for the band edges over many further k-points): 19 s on 16 vCPUs (Intel Xeon).", "Together these used 9.1 vCPU-minutes.", "Of these, the runs added for a study of the band edges with spin–orbit coupling (methods run: r²SCAN+SOC) used 5.1 vCPU-minutes.", "A calculation may also rest on runs that weren't added for it."]}}